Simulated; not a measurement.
{"formula": "Ca2YPd3", "space_group": "Cmmm", "property": "optical response and colour of a metal", "method": {"name": "r²SCAN", "program": "dft", "known_error": "In our tests on 21 metals, its reflectance near 633 nm missed the measured one by 4 percentage points in the median, but by 19 to 28 in copper, TiN and AuAl₂, and in an earlier test by 38 in VN."}, "notes": ["The spectrum is that of independent particles, without local fields or spin–orbit coupling. The free electrons' damping isn't calculated, but taken as 0.1 eV. The transitions between bands are smeared by 0.1 eV, and their lifetimes, which would smooth peaks and dips, are left out.", "A reflectance is a flat surface's at normal incidence, and the colour is that of its mirror reflection in daylight. They and ε are means over polarisations. The film is free-standing and has that mean ε, and the sunlight is AM1.5G. The sphere is far smaller than the wavelength, and a value for a range is a mean over photon energy.", "The lowest plasmon is taken as the first energy at which ε₁ rises through zero with an ε₂ under 2, or under 5 if that zero is sharp. The strongest peak of energy loss can lie far higher. Over 8 eV ε₁ often grazes zero, so the plasmon can be many eV wide, and another zero could have counted. Its energy hasn't been tested against measurement."], "structure": {"cell": {"a": 4.947, "b": 14.852, "c": 7.051}, "sites": [["Ca", "2a", 0, 0, 0], ["Ca", "2d", 0, 0, 0.5], ["Ca", "4i", 0, 0.3333, 0], ["Y", "4j", 0, 0.3366, 0.5], ["Pd", "4l", 0, 0.5, 0.2569], ["Pd", "8n", 0, 0.1728, 0.2689]], "relaxed_in": "r²SCAN", "starting_structure": "a calculated one from the Alexandria database"}, "values": {"unscreened_plasma_energy_of_free_electrons_eV": 4.92, "least_unscreened_plasma_energy_over_polarisations_eV": 4.78, "polarisation_of_plasmon_and_onset": "none, as they are those of the mean ε", "lowest_plasmon_eV": 9.96, "interband_onset_eV": null, "reflectance_percent": {"450 nm": 42, "550 nm": 62, "633 nm": 71, "650 nm": 72}, "permittivity_at_633_nm": {"ε1": -10, "ε2": 8.5}, "interband_ε2": {"0.5 eV": 25, "0.75 eV": 23, "1 eV": 38, "1.25 eV": 32, "1.5 eV": 21, "2 eV": 7.7, "3 eV": 5.5, "5 eV": 5.8}, "plasmonic_quality_−ε1/ε2_at_633_nm": 1.2, "colour_CIELAB": {"L*": 83, "a*": 1, "b*": 19, "C*": 19}, "sunlight_absorbed_by_an_opaque_piece_percent": 34, "daylight_through_a_10_nm_film_percent": 48, "width_of_hyperbolic_range_eV": 0.0, "absorption_of_a_small_sphere_in_water_um2_per_um3": {"400 to 700 nm": 37, "700 to 1350 nm": 4.4}, "mean_interband_ε2_from_800_to_2500_nm": 28}, "ground_state": {"method": "r²SCAN", "program": "dft", "energy_above_hull_meV_per_atom": 0, "magnetic_order": "none"}, "notes_on_the_results": {"notes": ["The free electrons' plasma energy is 4.92 eV (5.0 along a, 4.8 along b and 5.0 along c). The mean ε₁ first rises through zero at 3.76 eV, but with an ε₂ of 4.8 that is too damped to count as a plasmon. With such a loss a zero counts only if its width is under a fifth of its energy, and this one's width is more than that energy. The lowest zero that is sharp, or has little loss, is the plasmon at 9.96 eV.", "Up to 8 eV, the mean ε₂ of the transitions between bands has local peaks of 38 at 1.1 eV and 6.7 at 5.6 eV. It is already over 1 at 0.3 eV, the lowest energy that is looked at, so no onset is given. A clear window, in which it stays under 1 just above the plasmon, is looked for only where the plasmon lies under 5 eV.", "Between 0.5 and 5 eV, a small sphere of it in water absorbs with its most prominent peak at 3.79 eV, where its cross-section for each volume is 54 μm² per μm³ and ε is −0.16 + 4.7i for the polarisation that absorbs most. The sphere's plasmon needs ε₁ near −3.5 and a small ε₂.", "From 3.70 eV to 3.87 eV, ε₁ is negative for one polarisation and positive for another, and that is the widest of several such stretches. But to count as hyperbolic it has to be larger in size than ε₂ in both, and no such range is 0.05 eV wide. Within that stretch it comes nearest at 3.79 eV, where ε is 0.15 + 4.8i along a, 0.18 + 4.8i along b and −0.16 + 4.7i along c."]}, "run_times": {"this_property": ["r²SCAN single point with independent-particle optics (12 atoms, 216 k-points, 108-point k-mesh for the optics, 222 bands, k·p interpolation between the k-points): 4.2 min on 4 vCPUs (AMD EPYC)."]}}